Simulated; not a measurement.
{"what": "Modifying a surface, as before an etch: S replaced by O, on a monolayer of MoS₂", "coverage": "4 exchanges in the cell, which is 2.9 per nm², or 1/4 for each (1×1) cell of the unreconstructed face", "series": "The coverage changes, through 1, 4, 8, 12 and 16 in the cell.", "method": "Plane-wave PAW DFT in our DFT code, with a smooth cutoff centred on 570 eV, a Γ-centred 3×3 mesh, a dipole correction, and Gaussian smearing of 0.02 eV, extrapolated to zero. Slabs and gases were relaxed in r²SCAN+rVV10. RPBE, rev-vdW-DF2 and HSE06 are single points on the r²SCAN+rVV10 structures and lattice, and of those only rev-vdW-DF2 has dispersion. The cell keeps the untreated lattice, so a modified layer can be strained. Energies have no zero-point, thermal or spin–orbit terms, and none is a barrier. Each slab's energy had a search for lower electronic states, spin-polarised ones included (a lighter one in HSE06). Each gas is the lowest of a few shapes, in each functional's own lowest spin, which needn't be the measured ground state.", "starting_surface": "Mo₁₆S₃₂, over 139.5 Å². The sheet has the bulk crystal's lattice, and its lowest plane of atoms is held.", "search": "Basin hopping with short anneals, on the learned potentials PET-MAD-XS and PET-MAD-S (1.6), which have no spin, tried 13,761 structures, with the added atoms on the surface, in its bonds and beneath it. The lowest structures on like materials and at a lower coverage (repeated at other sites) were also tried here, first on a learned potential. The structure shown was missed by this coverage's own search, and made from the lowest on a material with other elements of the same groups. The surface's own atoms could move, but none was added or lost beyond the exchange, which fixes only the net composition. A structure didn't count if a molecule had come off, if two like added atoms had bonded, if one lay among the held atoms, or if it stood over 6 Å above the starting top. DFT calculated 11 of them and relaxed 11, with PET-MAD-S choosing the optimiser's steps. The lowest in this cell needn't be the real surface's form, nor one that it can reach.", "known_errors": "This surface's values haven't been checked against measurements. On elemental metals, r²SCAN+rVV10 overbound 14 measured adatoms by a mean 12% of their bonds (0.41 eV), and RPBE erred by 5%. Against nine measured enthalpies of reactions among main-group gases, the bare electronic energies were off by a mean 2% (0.16 eV) in r²SCAN+rVV10, 8% in RPBE, 5% in rev-vdW-DF2 and 2% in HSE06. Against four of tungsten's fluorides, which also lack spin–orbit coupling, r²SCAN+rVV10 overbound by a mean 7% (0.9 eV). Removal energies haven't been checked against measurements, and aren't etch rates. They can jump by several eV between coverages, with how well the hole heals. Of about 1,600 whose remaining atoms another calculation also reached, a fifth were over 10% lower with the rest in its lowest known form. RPBE's removal energies can be far below the others'. In one test each on Si, TiN and HfO₂, relaxing the slabs in RPBE at its own volume raised them by 1, 5 and 19% (up to 0.65 eV), which closed under a fifth of that difference. A second search, twice as hard and from another seed, ended over 0.05 eV a cell above or below the first in 3 of 78 plain overlayers, and in 33 of 76 rebuilt layers. Those 33 differed by a median 3% of the mean reaction energy (0.04 eV), and four by over 10%. On the same structures and one k-point, VASP differed from our DFT code by a mean 0.7% in both 173 reaction energies (0.01 eV) and 100 removal energies (0.03 eV).", "lowest_structure_in_r²SCAN+rVV10": "The added atoms lie on the surface, and break none of its back bonds.", "reaction_energies_eV (negative is downhill)": [{"reaction": "S(surface) + H₂O(g) → O(surface) + H₂S(g)", "mean_from_the_starting_surface": {"r²SCAN+rVV10": 1.16, "RPBE": 0.95, "rev-vdW-DF2": 1.15, "HSE06": 1.44}, "methods_on_its_sign": "they agree", "mean_from_1_to_4_in_the_cell": {"r²SCAN+rVV10": 1.18, "RPBE": 0.97, "rev-vdW-DF2": 1.17, "HSE06": 1.46}}, {"reaction": "S(surface) + 1/2 O₂(g) → O(surface) + 1/2 S₂(g)", "mean_from_the_starting_surface": {"r²SCAN+rVV10": -0.51, "RPBE": -0.64, "rev-vdW-DF2": -0.5, "HSE06": -0.23}, "methods_on_its_sign": "they agree"}], "taking_off_an_atom": {"about": "The energy to take one atom of the surface into the gas, alone or with ligands from within 5 Å. PET-MAD-S ranked up to 12 unlike atoms that have enough within that reach, mostly with only their own and the nearest others, and DFT relaxed what the easiest of those left behind. That had no further search, so each value is an upper bound on its reaction's energy in this cell. A lone atom was taken from a modified site. Bonds and moves are net changes, since a like atom can drop into the hole. Only these products were tried.", "from_this_surface": [{"leaves_as": "MoO₃(g)", "its_unpaired_electrons_in_r²SCAN+rVV10": 0, "energy_eV": {"r²SCAN+rVV10": 15.79, "RPBE": 12.55, "rev-vdW-DF2": 14.85, "HSE06": 15.37}, "methods_on_the_sign": "they agree", "bonds_cut": {"Mo–S": 6, "Mo–O": 9}, "its_ligands": "It had none of its 3 ligands, and took 3 from other atoms.", "atoms_tried": 1, "largest_move_of_the_rest_Å": 0.38, "with_the_rest_in_its_lowest_known_form": {"about": "Another calculation reached a lower structure of the remaining atoms, by taking MoO₃ off the surface with S replaced by O (4 in the cell), in another structure of that surface. Getting there from this one may take several hops, which weren't calculated.", "energy_eV": {"r²SCAN+rVV10": 12.64, "RPBE": 9.64, "rev-vdW-DF2": 12.03, "HSE06": 11.86}}}, {"leaves_as": "SO₂(g)", "its_unpaired_electrons_in_r²SCAN+rVV10": 0, "energy_eV": {"r²SCAN+rVV10": 8.9, "RPBE": 6.81, "rev-vdW-DF2": 8.49, "HSE06": 8.15}, "methods_on_the_sign": "they agree", "bonds_cut": {"Mo–S": 3, "Mo–O": 6}, "its_ligands": "It had none of its 2 ligands, and took 2 from other atoms.", "atoms_tried": 2, "largest_move_of_the_rest_Å": 0.18}], "from_the_starting_surface": [{"leaves_as": "S(g)", "its_unpaired_electrons_in_r²SCAN+rVV10": 2, "energy_eV": {"r²SCAN+rVV10": 6.11, "RPBE": 5.17, "rev-vdW-DF2": 6.06, "HSE06": 5.93}, "methods_on_the_sign": "they agree", "bonds_cut": {"Mo–S": 3}, "atoms_tried": 1, "largest_move_of_the_rest_Å": 0.07}]}, "the_modified_layer": {"about": "All in r²SCAN+rVV10, as means over each group. For the surface's own atoms, two numbers are the values before and after the modification. Bonds are judged by distance. A back bond joins two of the starting surface's atoms, other than H and terminal groups, and counts as broken once it's 25% longer or another atom has gone into it. ICOHP (more negative for a stronger covalent bond, and not a bond energy) and the bond order ICOBI come from our DFT code's own, still provisional projection, and compare only between bonds of the same elements. Bader's charges are left out where their basins are in doubt. Löwdin's depend on the projection, and show only trends.", "added_atoms": [{"atoms": "4 O, bonded to 3 Mo", "height_over_those_Å": 1.09, "Bader_charge_e": -1.05, "Löwdin_charge_e": -0.63, "O–Mo": {"length_Å": 2.086, "ICOHP_eV": -3.71, "ICOBI": 0.56}}], "lowest_and_highest_added_atom_over_the_starting_top_Å": [-0.47, -0.46], "mean_distance_to_the_nearest_like_added_atom_Å": {"O": 5.5}, "the_surface's_atoms": [{"atoms": "12 Mo, bonded to 1 O of the added atoms", "rise_Å": 0.0, "Bader_charge_e": [1.33, 1.45], "change_of_Löwdin_charge_e": 0.16, "back_bonds_an_atom": {"before": 6.0, "kept": 5.0, "lost_in_the_exchange": 1.0}, "kept_back_bonds": {"to": "S", "length_Å": [2.403, 2.412], "ICOHP_eV": [-3.46, -3.44], "ICOBI": [0.652, 0.66]}}], "broken_back_bonds_in_the_cell": 0}, "levels_eV": {"about": "The edges are the highest filled and lowest empty levels on the mesh, from the vacuum over the top face.", "edges": {"r²SCAN+rVV10": {"before": {"whole_slab": [-6.16, -4.4]}, "after": {"whole_slab": [-6.07, -4.83]}}, "HSE06": {"before": {"whole_slab": [-6.38, -4.23]}, "after": {"whole_slab": [-6.37, -4.71]}}}, "rise_of_the_vacuum_level_over_the_held_atoms'_potential": {"r²SCAN+rVV10": 0.29, "RPBE": 0.28, "rev-vdW-DF2": 0.27, "HSE06": 0.32}}, "other_structures": {"others_that_r²SCAN+rVV10_relaxed_to_within_0.01_to_0.2_eV_a_cell": 8}, "structure": {"about": "Relaxed in r²SCAN+rVV10, in Cartesian Å, and without its 0 deepest atoms.", "cell": [[12.693, 0.0, 0.0], [-6.346, 10.992, 0.0], [0.0, 0.0, 23.0]], "added": ["O 9.52 3.67 4.66", "O 4.76 6.41 4.66", "O 0.00 9.16 4.66", "O 1.58 0.92 4.65"], "others": ["S 7.93 0.92 5.13", "S -1.59 6.41 5.13", "S 7.92 6.39 5.13", "S 6.36 3.69 5.13", "S 6.35 9.16 5.13", "S 3.16 9.13 5.13", "S 3.17 3.66 5.13", "S 1.60 6.44 5.13", "S -3.16 9.19 5.13", "S 4.74 0.89 5.13", "S 11.12 0.95 5.13", "S -0.02 3.64 5.13", "Mo -3.18 7.33 3.58", "Mo 6.34 1.84 3.58", "Mo 4.76 10.08 3.57", "Mo 1.58 4.58 3.57", "Mo 1.54 10.05 3.57", "Mo 6.30 7.30 3.57", "Mo 0.00 7.38 3.57", "Mo 9.52 1.89 3.57", "Mo 4.76 4.64 3.57", "Mo -1.63 4.55 3.57", "Mo 7.98 4.56 3.57", "Mo 3.22 7.30 3.57", "Mo -4.76 10.13 3.57", "Mo -1.54 10.05 3.56", "Mo 3.13 1.80 3.56", "Mo 0.05 1.81 3.56", "S 7.93 6.41 2.01", "S 7.93 0.92 2.01", "S 6.35 3.67 2.01", "S 4.76 6.41 2.01", "S 9.52 3.67 2.01", "S -1.59 6.41 2.01", "S 0.00 9.16 2.01", "S 3.17 9.16 2.01", "S 1.59 6.41 2.01", "S -3.17 9.16 2.01", "S 6.35 9.16 2.01", "S 3.17 3.67 2.01", "S 4.76 0.92 2.01", "S 11.10 0.92 2.01", "S 0.00 3.67 2.01", "S 1.59 0.92 2.00"]}, "run_times": ["r²SCAN+rVV10 relaxation of the starting surface in our DFT code, with other functionals' single points (48 atoms): 445 s on 16 vCPUs (AMD EPYC).", "r²SCAN+rVV10 relaxations of a gas in our DFT code, with other functionals' single points, 7 runs (1 to 4 atoms): 140 to 800 s each on 8 vCPUs (AMD EPYC).", "r²SCAN+rVV10 relaxations with the treatment undone, in our DFT code (48 atoms): 88 s on 16 vCPUs (AMD EPYC 9755).", "r²SCAN+rVV10 relaxations of the surfaces that products leave behind, in our DFT code, with other functionals' single points, 2 runs (44 to 47 atoms): 593 to 8,478 s each on 16 vCPUs (AMD EPYC, AMD EPYC 9755).", "HSE06 single points in our DFT code, from r²SCAN+rVV10's states, 2 runs (44 to 47 atoms): 60 to 139 s each on one H100.", "basin hopping on the learned potentials PET-MAD-XS and PET-MAD-S (1.6), 2 runs (48 atoms): 659 to 697 s each on 16 vCPUs (AMD EPYC).", "r²SCAN+rVV10 relaxations of a coverage's candidates in our DFT code, with other functionals' single points, 2 runs (48 atoms): 1,076 to 2,076 s each on 16 vCPUs (AMD EPYC, AMD EPYC 9755).", "relaxations with a learned potential, and not DFT, 3 runs (48 atoms): 1 s each on one shared H100."]}